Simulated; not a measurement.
{"formula": "BaCuHg2F8", "space_group": "P-1", "property": "magnetic ordering temperature, exchange couplings and magnons", "method": {"name": "r²SCAN+U (U = 3 eV on Cu) fit to collinear orders' energies, with a classical Monte Carlo", "program": "The DFT code and UppASD 6.0.2", "known_error": "Our tests had too few crystals with such spins to give its error."}, "notes": ["The couplings are from the energies of collinear orders, with the relaxed crystal held. 14 runs were made, in cells of up to 24 atoms. The k-meshes have 24 to 36 points.", "The Curie–Weiss temperature is much rougher than an ordering temperature, and can have the wrong sign where couplings compete.", "With the same couplings, quantum spins S would have mean-field and Curie–Weiss temperatures (S + 1)/S times as large as these classical ones.", "With a U the couplings and magnons may still be too strong. Classical spins order too low, which can hide that in the temperature.", "The values leave out spin–orbit coupling.", "The remaining notes are on the crystal's structure and ground state.", "In our tests on five chlorides and bromides, the gap in r²SCAN with a U was up to 1.5 eV too narrow. We have tested no fluoride, whose gap may be several eV too narrow.", "r²SCAN+U can choose the wrong magnetic order, or give one to a crystal that really has none."], "caution": "Some of these results are doubtful; see the notes after them.", "values": {"neel_temperature_K": null}, "structure": {"cell": {"a": 4.31, "b": 5.489, "c": 7.795, "alpha": 90.26, "beta": 84.58, "gamma": 87.15}, "sites": [["Ba", "1a", 0, 0, 0], ["Cu", "1b", 0, 0, 0.5], ["Hg", "2i", 0.4446, 0.4987, 0.2635], ["F", "2i", 0.0707, 0.3501, 0.7539], ["F", "2i", 0.1864, 0.1316, 0.2978], ["F", "2i", 0.3315, 0.7504, 0.5053], ["F", "2i", 0.4972, 0.2666, 0.0042]], "relaxed_in": "r²SCAN+U (U = 3 eV on Cu)", "starting_structure": "a calculated one from the Alexandria database"}, "ground_state": {"method": "r²SCAN+U", "program": "dft", "energy_above_hull_meV_per_atom": 64, "magnetic_order": "antiferromagnetic"}, "notes_on_the_results": {"notes": ["Without a U, this fit gave KCuF₃ five times its measured temperature, so with spins on Cu none of the figures below is given as a value.", "They are fitted to E = −Σ J e·e over pairs of unit vectors, so a positive J favours parallel spins. There are 5 couplings, out to 8.5 Å, which take in those of longer bonds. Of the couplings, 2 are too small to tell from none, and taken as none. The fit has no separate term for one bond within that reach, at 7.15 Å, so its coupling is either missing or taken in by others. The fit misses the energies by 0.00 meV per spin, where those energies span 0.60 meV per spin. The spins are Cu 1.0 μB, by the orders' net moments.", "The chief couplings in meV, each with the first atom's number of such neighbours and how their spins lie: Cu–Cu +0.03 (2 at 4.31 Å, parallel), −0.01 (2 at 5.49 Å, opposed), −0.27 (2 at 6.81 Å, opposed).", "All of one atom's couplings add up to: Cu +0.61 meV. In such a sum each counts as positive where it favours this order. In the model, parallel spins lie 0.56 meV per spin above this order, with the structure held.", "In the model this order is stable against every small turn, so no spiral, canting or other order lies lower.", "In a classical Monte Carlo (UppASD) it orders at 0.67 K, against 2.4 K in mean field. In one direction its order has next to no stiffness, since its layers or chains are hardly coupled or since couplings cancel, and a lone layer or chain of such spins never quite orders. So the Monte Carlo's figure is only an estimate: the temperature at which the order spreads across the finite sample that was simulated, or across one of its layers. Whether and where the real crystal orders would depend on its anisotropy and on quantum fluctuations, which are left out. The Curie–Weiss temperature is −2.0 K for these classical spins.", "Magnons, by UppASD's linear spin-wave theory without anisotropy: their band is 1.3 meV wide, and long waves travel at 1.2 km/s in the fastest direction. The long waves' speed in the slowest direction couldn't be settled."]}, "run_times": {"this_property": ["r²SCAN+U single point, 14 runs (24 atoms, spin-polarised): from 10 s (24 k-points) to 31 s (36 k-points) on 16 vCPUs, summing to 4.0 min.", "UppASD, classical Heisenberg Monte Carlo temperature scan with the model's ground state and spin waves (2 spins and 6 couplings per cell, supercells of some thousands of spins): 32 s on 16 vCPUs (Intel Xeon).", "Together these used 72 vCPU-minutes."]}}